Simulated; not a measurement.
{"formula": "RbCuUS4", "space_group": "P-1", "property": "Bader charges", "method": {"name": "r²SCAN, with Bader's analysis of the density", "program": "our DFT code", "known_error": "In our tests on over 100 crystals, our DFT code's and VASP's mean charges of an element differed by 0.01 e in the median, and by about 0.3 e at most, in perchlorates, where our DFT code's match a calculation with all the electrons."}, "notes": ["Sites are numbered by element in the order of the structure's list, and are given only where an element's atoms differ by 0.05 e or more.", "A Bader charge is not an oxidation state: in a salt it's usually smaller, and in an alloy it also counts how the atoms share the space.", "Our own script averages the atoms' charges, and gives any maximum of the density on a bond between two like atoms of a non-metal or metalloid to those atoms.", "The values leave out spin–orbit coupling.", "The remaining notes are on the crystal's structure and ground state.", "A partly filled 5f shell has several states in r²SCAN, and a calculation can end in one that is up to 0.1 eV per atom above the lowest, with another gap and another ranking of the magnetic orders. An order of the 5f electrons can distort a crystal far more here than it really does: in our tests it strained a cubic one by 3.5%.", "The ground state's moments on uranium are the spins alone, without the orbital moments that spin–orbit coupling brings. The real moments on uranium, and their order, may be quite different, or they may vanish.", "r²SCAN puts the filled 5f levels of uranium too high and the empty ones too low, so the real gap may be much wider than r²SCAN's.", "With spin–orbit coupling a gap in r²SCAN is usually too narrow, so it needn't be nearer the real one than the gap without.", "r²SCAN can choose the wrong magnetic order, or give one to a crystal that really has none."], "caution": "The crystal's structure or ground state is in some doubt; see the notes after the results.", "structure": {"cell": {"a": 6.696, "b": 9.184, "c": 11.836, "alpha": 89.83, "beta": 83.75, "gamma": 70.53}, "sites": [["Rb", "2i", 0.2299, 0.0557, 0.1313], ["Rb", "2i", 0.2543, 0.0408, 0.612], ["Cu", "2i", 0.1977, 0.3605, 0.3702], ["Cu", "2i", 0.3044, 0.3167, 0.8846], ["U", "2i", 0.188, 0.5774, 0.125], ["U", "2i", 0.2957, 0.534, 0.6607], ["S", "2i", 0.0042, 0.4011, 0.6618], ["S", "2i", 0.0075, 0.7864, 0.6185], ["S", "2i", 0.0957, 0.5711, 0.8858], ["S", "2i", 0.1024, 0.162, 0.882], ["S", "2i", 0.4145, 0.7089, 0.2462], ["S", "2i", 0.4591, 0.3336, 0.4764], ["S", "2i", 0.4767, 0.3106, 0.2104], ["S", "2i", 0.4791, 0.6977, 0.9737]], "relaxed_in": "r²SCAN", "starting_structure": "a calculated one from the Alexandria database"}, "values": {"mean_charges_e": {"Rb": 0.84, "Cu": 0.53, "U": 2.15, "S": -0.88}, "charges_of_unlike_sites_e": {"S1": -0.9, "S2": -1.0, "S3": -0.98, "S4": -0.99, "S5": -0.95, "S6": -0.97, "S7": -0.62, "S8": -0.64}, "mean_basin_volumes_Å3": {"Rb": 28.4, "Cu": 12.8, "U": 18.3, "S": 27.4}}, "ground_state": {"method": "r²SCAN", "program": "our DFT code", "energy_above_hull_meV_per_atom": 45, "magnetic_order": "ferrimagnetic", "kind_of_order_is_decided_in_this_method": false}, "notes_on_the_results": {"notes": ["The remaining notes are on the crystal's structure and ground state.", "The crystal's relaxation began in space group P2_1/m with 14 atoms in the primitive cell, and didn't keep that symmetry.", "Its opposed U moments are equal, as in an antiferromagnet, and it counts as ferrimagnetic only because no symmetry relates their sites.", "Against the structure on which the magnetic orders were first compared, the lowest one's relaxation strains the crystal by up to 6.1% and shifts atoms by up to 0.55 Å.", "Relaxed from the crystal's structure, a start with parallel spins ends as low or lower, so the magnetic order is in doubt.", "The ground state's band edges weren't searched for again with spin–orbit coupling, so its gap with that may be too wide."]}, "run_times": {"this_property": ["Our DFT code, r²SCAN single point with Bader charges (28 atoms, 72 k-points, spin-polarised): 9.7 min on 16 vCPUs (Intel Xeon)."]}}